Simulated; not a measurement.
{"formula": "ScGaO3", "space_group": "P6_3cm", "property": "infrared spectrum", "method": {"name": "r²SCAN, from the harmonic vibrations at Γ and the Born charges", "program": "our DFT code", "known_error": "In our tests of r²SCAN on 200 measured infrared and Raman lines of 41 crystals, half of the frequencies were within 1.6% and nine in ten within 7%, soft ones worst, but no intensity was compared with a measurement."}, "notes": ["By symmetry, the optical modes are 15E2, seen in Raman spectra alone; 9A1 + 14E1, seen in both Raman and infrared spectra; and 5A2 + 5B1 + 10B2, seen in neither.", "Only a few kinds of bond are examined in naming a mode's motion, so it may also stretch others.", "The lines are at their harmonic, transverse frequencies. Stability away from Γ wasn't calculated. Intensities are areas, averaged over directions and for a mole of the formula as it's written. A relative one has the largest as 100, and is null where symmetry forbids the line. Brackets give the direction of the field that is absorbed. Only the main shares of the kinetic energy are given.", "The remaining notes are on the crystal's structure and ground state.", "The gap in r²SCAN is typically 20 to 30% too narrow, by our tests."], "caution": "Some of these results are doubtful; see the notes after them.", "values": {"infrared_active_lines": 23, "strongest_line_cm-1": 335, "its_intensity_km_per_mol": 1146, "total_intensity_km_per_mol": 4207, "highest_polar_longitudinal_frequency_cm-1": 734, "lines": [{"frequency_cm-1": 115, "symmetry": "E2", "relative_intensity": null, "raman_active": true, "kinetic_energy": "Ga 74%, O 16%"}, {"frequency_cm-1": 132, "symmetry": "E2", "relative_intensity": null, "raman_active": true, "kinetic_energy": "Sc 64%, O 23%"}, {"frequency_cm-1": 145, "symmetry": "B1", "relative_intensity": null, "raman_active": false, "kinetic_energy": "Sc 64%, O 36%"}, {"frequency_cm-1": 164, "symmetry": "E1 (⊥ c)", "relative_intensity": 1, "raman_active": true, "kinetic_energy": "Ga 46%, Sc 44%"}, {"frequency_cm-1": 172, "symmetry": "A2", "relative_intensity": null, "raman_active": false, "kinetic_energy": "Sc 83%, Ga 15%"}, {"frequency_cm-1": 186, "symmetry": "B2", "relative_intensity": null, "raman_active": false, "kinetic_energy": "Sc 47%, Ga 42%"}, {"frequency_cm-1": 200, "symmetry": "A1 (∥ c)", "relative_intensity": 9, "raman_active": true, "kinetic_energy": "Sc 70%, O 30%"}, {"frequency_cm-1": 203, "symmetry": "E2", "relative_intensity": null, "raman_active": true, "kinetic_energy": "Ga 76%, Sc 17%"}, {"frequency_cm-1": 205, "symmetry": "B2", "relative_intensity": null, "raman_active": false, "kinetic_energy": "Ga 48%, Sc 30%, O 22%"}, {"frequency_cm-1": 210, "symmetry": "E1 (⊥ c)", "relative_intensity": 0, "raman_active": true, "kinetic_energy": "Ga 70%, Sc 19%"}, {"frequency_cm-1": 213, "symmetry": "E1 (⊥ c)", "relative_intensity": 0, "raman_active": true, "kinetic_energy": "Ga 85%"}, {"frequency_cm-1": 213, "symmetry": "E2", "relative_intensity": null, "raman_active": true, "kinetic_energy": "Ga 82%, O 16%"}, {"frequency_cm-1": 237, "symmetry": "B1", "relative_intensity": null, "raman_active": false, "kinetic_energy": "O 61%, Sc 32%"}, {"frequency_cm-1": 247, "symmetry": "A1 (∥ c)", "relative_intensity": 3, "raman_active": true, "kinetic_energy": "O 67%, Sc 33%"}, {"frequency_cm-1": 258, "symmetry": "B2", "relative_intensity": null, "raman_active": false, "kinetic_energy": "Sc 69%, O 24%"}, {"frequency_cm-1": 285, "symmetry": "A2", "relative_intensity": null, "raman_active": false, "kinetic_energy": "O 60%, Ga 32%"}, {"frequency_cm-1": 287, "symmetry": "A1 (∥ c)", "relative_intensity": 0, "raman_active": true, "kinetic_energy": "Ga 89%"}, {"frequency_cm-1": 293, "symmetry": "B2", "relative_intensity": null, "raman_active": false, "kinetic_energy": "Ga 40%, O 39%, Sc 20%"}, {"frequency_cm-1": 302, "symmetry": "A2", "relative_intensity": null, "raman_active": false, "kinetic_energy": "O 64%, Ga 28%"}, {"frequency_cm-1": 304, "symmetry": "B1", "relative_intensity": null, "raman_active": false, "kinetic_energy": "Ga 90%"}, {"frequency_cm-1": 306, "symmetry": "A1 (∥ c)", "relative_intensity": 51, "raman_active": true, "kinetic_energy": "O 64%, Sc 32%"}, {"frequency_cm-1": 309, "symmetry": "E1 (⊥ c)", "relative_intensity": 0, "raman_active": true, "kinetic_energy": "Sc 81%, O 16%"}, {"frequency_cm-1": 312, "symmetry": "E2", "relative_intensity": null, "raman_active": true, "kinetic_energy": "Sc 80%, O 17%"}, {"frequency_cm-1": 329, "symmetry": "B2", "relative_intensity": null, "raman_active": false, "kinetic_energy": "O 75%"}, {"frequency_cm-1": 335, "symmetry": "E1 (⊥ c)", "relative_intensity": 100, "raman_active": true, "kinetic_energy": "O 67%, Sc 26%"}, {"frequency_cm-1": 338, "symmetry": "E2", "relative_intensity": null, "raman_active": true, "kinetic_energy": "O 77%, Sc 22%"}, {"frequency_cm-1": 344, "symmetry": "E1 (⊥ c)", "relative_intensity": 83, "raman_active": true, "kinetic_energy": "O 50%, Sc 37%"}, {"frequency_cm-1": 346, "symmetry": "E2", "relative_intensity": null, "raman_active": true, "kinetic_energy": "Sc 75%, Ga 16%"}, {"frequency_cm-1": 361, "symmetry": "E1 (⊥ c)", "relative_intensity": 5, "raman_active": true, "kinetic_energy": "Sc 52%, O 41%"}, {"frequency_cm-1": 361, "symmetry": "E2", "relative_intensity": null, "raman_active": true, "kinetic_energy": "O 79%"}, {"frequency_cm-1": 391, "symmetry": "A1 (∥ c)", "relative_intensity": 22, "raman_active": true, "kinetic_energy": "Ga 59%, Sc 22%, O 19%", "motion": "stretches Ga–O"}, {"frequency_cm-1": 392, "symmetry": "A2", "relative_intensity": null, "raman_active": false, "kinetic_energy": "O 74%, Ga 25%"}, {"frequency_cm-1": 394, "symmetry": "B2", "relative_intensity": null, "raman_active": false, "kinetic_energy": "O 77%, Ga 21%"}, {"frequency_cm-1": 394, "symmetry": "E2", "relative_intensity": null, "raman_active": true, "kinetic_energy": "O 91%"}, {"frequency_cm-1": 409, "symmetry": "E1 (⊥ c)", "relative_intensity": 3, "raman_active": true, "kinetic_energy": "O 97%"}, {"frequency_cm-1": 423, "symmetry": "E1 (⊥ c)", "relative_intensity": 16, "raman_active": true, "kinetic_energy": "O 95%"}, {"frequency_cm-1": 427, "symmetry": "E2", "relative_intensity": null, "raman_active": true, "kinetic_energy": "O 91%"}, {"frequency_cm-1": 444, "symmetry": "B1", "relative_intensity": null, "raman_active": false, "kinetic_energy": "O 100%"}, {"frequency_cm-1": 449, "symmetry": "E2", "relative_intensity": null, "raman_active": true, "kinetic_energy": "O 92%", "motion": "stretches Ga–O"}, {"frequency_cm-1": 452, "symmetry": "E1 (⊥ c)", "relative_intensity": 0, "raman_active": true, "kinetic_energy": "O 92%", "motion": "stretches Ga–O"}, {"frequency_cm-1": 458, "symmetry": "A1 (∥ c)", "relative_intensity": 2, "raman_active": true, "kinetic_energy": "O 99%"}, {"frequency_cm-1": 492, "symmetry": "B2", "relative_intensity": null, "raman_active": false, "kinetic_energy": "O 85%"}, {"frequency_cm-1": 514, "symmetry": "A1 (∥ c)", "relative_intensity": 4, "raman_active": true, "kinetic_energy": "O 95%"}, {"frequency_cm-1": 534, "symmetry": "B1", "relative_intensity": null, "raman_active": false, "kinetic_energy": "O 97%"}, {"frequency_cm-1": 534, "symmetry": "E1 (⊥ c)", "relative_intensity": 34, "raman_active": true, "kinetic_energy": "O 90%", "motion": "stretches Ga–O"}, {"frequency_cm-1": 543, "symmetry": "E2", "relative_intensity": null, "raman_active": true, "kinetic_energy": "O 91%", "motion": "stretches Ga–O"}, {"frequency_cm-1": 546, "symmetry": "A2", "relative_intensity": null, "raman_active": false, "kinetic_energy": "O 100%"}, {"frequency_cm-1": 548, "symmetry": "B2", "relative_intensity": null, "raman_active": false, "kinetic_energy": "O 98%"}, {"frequency_cm-1": 584, "symmetry": "E2", "relative_intensity": null, "raman_active": true, "kinetic_energy": "O 94%", "motion": "stretches Ga–O"}, {"frequency_cm-1": 591, "symmetry": "E1 (⊥ c)", "relative_intensity": 4, "raman_active": true, "kinetic_energy": "O 95%", "motion": "stretches Ga–O"}, {"frequency_cm-1": 611, "symmetry": "E1 (⊥ c)", "relative_intensity": 0, "raman_active": true, "kinetic_energy": "O 95%", "motion": "stretches Ga–O"}, {"frequency_cm-1": 611, "symmetry": "A1 (∥ c)", "relative_intensity": 27, "raman_active": true, "kinetic_energy": "O 92%", "motion": "stretches Ga–O"}, {"frequency_cm-1": 615, "symmetry": "E2", "relative_intensity": null, "raman_active": true, "kinetic_energy": "O 96%", "motion": "stretches Ga–O"}, {"frequency_cm-1": 669, "symmetry": "E2", "relative_intensity": null, "raman_active": true, "kinetic_energy": "O 99%", "motion": "stretches Ga–O"}, {"frequency_cm-1": 670, "symmetry": "E1 (⊥ c)", "relative_intensity": 0, "raman_active": true, "kinetic_energy": "O 99%", "motion": "stretches Ga–O"}, {"frequency_cm-1": 672, "symmetry": "A1 (∥ c)", "relative_intensity": 0, "raman_active": true, "kinetic_energy": "O 100%", "motion": "stretches Ga–O"}, {"frequency_cm-1": 698, "symmetry": "B2", "relative_intensity": null, "raman_active": false, "kinetic_energy": "O 84%", "motion": "stretches Ga–O"}, {"frequency_cm-1": 718, "symmetry": "B2", "relative_intensity": null, "raman_active": false, "kinetic_energy": "O 86%", "motion": "stretches Ga–O"}]}, "structure": {"cell": {"a": 5.719, "c": 11.507}, "sites": [["Sc", "2a", 0, 0, 0], ["Sc", "4b", "1/3", "2/3", 0.0386], ["Ga", "6c", 0.3339, 0, 0.2731], ["O", "2a", 0, 0, 0.2988], ["O", "4b", "1/3", "2/3", 0.2519], ["O", "6c", 0.306, 0, 0.106], ["O", "6c", 0.3611, 0, 0.438]], "relaxed_in": "r²SCAN", "starting_structure": "a calculated one from the Materials Project"}, "ground_state": {"method": "r²SCAN", "program": "our DFT code", "energy_above_hull_meV_per_atom": 0, "magnetic_order": "none"}, "notes_on_the_results": {"notes": ["The second strongest line, at 344 cm⁻¹, is 83% as strong as the strongest, so a small error could make them change places.", "The Born charges, as means over directions and each element's atoms, are 3.74 for Sc, 3.11 for Ga and −2.28 for O.", "The remaining notes are on the crystal's structure and ground state.", "Only estimates put some other structures of this formula higher, so one may still be lower. They rest partly on a stored DFT result in VASP's r²SCAN, shifted by a fit to the scale of our DFT code's r²SCAN, and partly on a structure that a learned potential relaxed, and DFT didn't."]}, "run_times": {"this_property": ["Our DFT code, r²SCAN DFPT Γ-point phonons, permittivity and Born charges with their ground state (30 atoms, 32 k-points, further k-points of its own for the field's response): 2.0 min on 16 vCPUs (AMD EPYC)."]}}